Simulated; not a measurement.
{"formula": "Sn5SbSe4", "space_group": "I4/m", "property": "Mössbauer parameters", "of": {"nucleus": "121Sb"}, "method": {"name": "r²SCAN+rVV10", "program": "dft", "known_error": "In our tests its isomer shifts missed 16 measured ones by 0.5 mm/s on average, and its quadrupole couplings missed 83 measured ones of various elements, three of them Sb's, by 10% in the median."}, "notes": ["The parameters are for atoms at rest. Velocities are for the γ ray of 37.13 keV. The coupling is eQVzz, for the ground level's tabulated quadrupole moment Q of −543 mb (Stone, IAEA, INDC(NDS)-0833, 2021).", "The isomer shift is against InSb, from the density at the nucleus by a straight line that is fitted to the measured shifts of 16 sites. In our tests that line put InSb itself at +0.47 mm/s, and not at zero. How well it ranks similar crystals hasn't been tested.", "Spin–orbit coupling is left out, which can move the gradients at and beside Sn and Sb. In our tests it moved some heavy elements' by next to nothing, and Bi's in Bi₂Se₃ by over half."], "structure": {"cell": {"a": 9.545, "c": 5.957}, "sites": [["Sn", "2a", 0, 0, 0], ["Sn", "8h", 0.1996, 0.3945, 0], ["Sb", "2b", 0, 0, 0.5], ["Se", "8h", 0.1059, 0.7059, 0]], "relaxed_in": "r²SCAN+rVV10", "starting_structure": "a calculated one from the Alexandria database"}, "values": {"sites": {"Sb": {"isomer_shift_mm_per_s": -0.43, "quadrupole_coupling_mm_per_s": -7.26, "Vzz_1e21_V_per_m2": 16.6, "asymmetry": 0, "Vzz_axis": "along c (towards a neighbouring Sn)"}}}, "ground_state": {"method": "r²SCAN+rVV10", "program": "dft", "energy_above_hull_meV_per_atom": 57, "magnetic_order": "none"}, "notes_on_the_results": {"notes": ["By Löwdin's projections, Sb's valence shell holds 1.60 s and 3.47 p electrons, of which the p orbital along the axis of Vzz holds 1.06 electrons, and the two across it 1.20 each on average. These counts move charge from anions to cations, so they compare only between sites with like neighbours, and to about 0.03 electron. In our tests an imbalance of under 0.2 electron followed the gradient poorly. In a few test crystals an s electron was worth about −19 mm/s of shift, and a p electron +1."]}, "run_times": {"this_property": ["r²SCAN+rVV10 single point with electric field gradients, 2 runs (10 atoms): 10 s (768 k-points) and 15 s (1,440 k-points) on 16 vCPUs (AMD EPYC).", "r²SCAN+rVV10 single point (10 atoms, 320 k-points): 12 s on 16 vCPUs (AMD EPYC).", "Together these used 9.9 vCPU-minutes."]}}